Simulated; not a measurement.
{"material": "amorphous AlErO₃ on monolayer MoTe₂", "family": "amorphous insulators on monolayer channels", "design": {"channel": "MoTe2", "host": "Al", "guest": "Er", "share": 0.5, "nitrogen": 0}, "what": "one periodic stack of amorphous AlErO₃ and monolayer MoTe₂, with two interfaces", "formula": "Al30Er30Mo12H8O94Te24", "method": "A stack is periodic, with one perfect trigonal prismatic sheet of 12 formula units between the two faces of a film of the insulator. The film was melted and quenched alone by the learned potential PET-MAD, with every mass set to 25 u, and four hydrogens on each face, which extra anions balance (two H₂O in an oxide). Restraints kept it within 21 Å, the anions apart, and each hydrogen on an anion near its face. That potential, with D3's dispersion, laid the sheet on the film and set the stack's height. Then r²SCAN+rVV10 relaxed its atoms for up to about eight steps at Γ, and r²SCAN at one other k-point lined up the sheet and the film's middle by the potentials at their atoms. The insulator's edges are medians over 6 cells of the glass alone, which PET-MAD quenched and r²SCAN relaxed. They are from PBE0 with 1/ε∞ of exact exchange, in one snapshot of PET-MAD's zero-point and 300 K vibrations. The sheet is cut from the 2H crystal, as r²SCAN+rVV10 relaxes that. Its edges are the free sheet's in HSE06, each moved as spin–orbit coupling moves r²SCAN's. The code is our DFT code, but for the crystal, the spin–orbit shifts and the glass's ε∞, which are VASP's.", "check_against_measurements": {"summary": "This method failed its check, against 20 barriers for holes by photoemission on MoS₂ and WS₂ of one or more layers. A change of insulator was 1.31 eV off (root mean square), where 0.5 was allowed and predicting no change gives 1.28. The values were 1.0 eV off, and the worst, one each of TiO₂ and ZnO, 2.5 eV. Three changes of channel on silica were 0.95 eV off, against 0.57. Six conduction edges by internal photoemission were from 0.4 eV too low to 1.4 eV too high. These figures are from before hydrogen was tethered to the anions in the melt. The channel's gap, which the barrier for electrons subtracts, is unchecked, as are the density, the permittivity and the bonds.", "properties": {}}, "known_limit": "Where our DFT code holds a lanthanide's 4f shell in the core, it uses pslibrary's PAW files with an added f projector. That projector was set by agreement with VASP, so a repeat in VASP isn't wholly independent.", "caveats": ["The barriers rest on the dipoles of the film's faces, which the potential and the assumed amount of hydrogen set, and the standard errors leave that out. The potential feels no long-range field, and nothing keeps a film unpolarised. So a stack's barriers are for the film's middle, between faces whose own can differ by 2 eV. An insulator that is grown on a sheet may meet it quite differently, and its screening of the sheet's gap isn't included.", "A stack has a gap if r²SCAN gives it over 0.3 eV at its one k-point. The others are averaged in, and the mean is unsound if they are the majority.", "The learned potential treated Er as Y. DFT has Er with its 4f shell in the core, so the edges leave out any 4f levels.", "By our own rule, a cell is partly crystallised if its cations' strongest Bragg peak is over half a perfect crystal's. Glassy ones have 0.15 to 0.4 of it, and some lie between.", "The hybrid's gaps of these glasses can miss those of real films by about 2 eV either way. Silica's is 9.9 eV against a measured 8.9 (Afanas'ev and Stesmans, 2000).", "The quick quench leaves defects in some films, such as molecules of water, or silicon with under four anions."], "this_stack": {"electron_barrier_ev": 2.198, "hole_barrier_ev": 2.812, "r2scan_gap_at_one_k_point_ev": 1.485}, "mean_of_all_stacks": {"electron_barrier_ev": 2.323, "hole_barrier_ev": 2.687, "percent_with_a_gap": 100.0}, "partly_crystallised": false, "strongest_bragg_peak_of_the_cations": 0.236, "closest_pair_across_without_hydrogen": {"atoms": "Te–O", "angstrom": 3.2}, "hydrogens_on_no_anion": 0, "quench_ps": 14.7, "structure_from_learned_potential": {"lattice_angstrom": [[12.271, 0.0, 0.0], [-6.135, 10.627, 0.0], [0.0, 0.0, 25.361]], "sites_fractional": [["Mo", 0.151, 0.6555, 0.0786], ["Te", 0.8159, 0.3167, 0.009], ["Te", 0.8191, 0.3238, 0.1483], ["Mo", 0.3188, 0.9887, 0.0788], ["Te", 0.9875, 0.6556, 0.0054], ["Te", 0.9822, 0.6551, 0.1473], ["Mo", 0.1506, 0.1545, 0.076], ["Te", 0.8189, 0.8234, 0.0051], ["Te", 0.817, 0.8214, 0.1474], ["Mo", 0.3191, 0.4917, 0.0771], ["Te", 0.984, 0.1561, 0.0056], ["Te", 0.9858, 0.1548, 0.1481], ["Mo", 0.4869, 0.8228, 0.0799], ["Te", 0.1511, 0.4904, 0.0065], ["Te", 0.1525, 0.4893, 0.1489], ["Mo", 0.4849, 0.3207, 0.0759], ["Te", 0.1544, 0.9879, 0.006], ["Te", 0.1491, 0.9884, 0.1476], ["Mo", 0.6525, 0.6574, 0.0758], ["Te", 0.3187, 0.3244, 0.0061], ["Te", 0.3168, 0.3221, 0.1456], ["Mo", 0.8184, 0.9894, 0.0772], ["Te", 0.4855, 0.659, 0.0069], ["Te", 0.4874, 0.6547, 0.149], ["Mo", 0.6499, 0.1525, 0.0793], ["Te", 0.3204, 0.8219, 0.0096], ["Te", 0.3179, 0.8216, 0.1507], ["Mo", 0.82, 0.4898, 0.0759], ["Te", 0.485, 0.1517, 0.0067], ["Te", 0.4846, 0.1561, 0.1489], ["Mo", 0.9843, 0.8216, 0.076], ["Te", 0.6521, 0.4888, 0.0051], ["Te", 0.6533, 0.4904, 0.1443], ["Mo", 0.9868, 0.3225, 0.0783], ["Te", 0.6491, 0.9869, 0.0076], ["Te", 0.6549, 0.9892, 0.1503], ["Al", 0.7038, 0.7762, 0.7913], ["O", 0.6409, 0.4948, 0.5186], ["O", 0.4288, 0.8732, 0.3942], ["Er", 0.1376, 0.6444, 0.5575], ["O", 0.1075, 0.9561, 0.863], ["O", 0.6488, 0.4186, 0.3296], ["Al", 0.2864, 0.8584, 0.6349], ["O", 0.9304, 0.9282, 0.3837], ["O", 0.6916, 0.1121, 0.6628], ["O", 0.0592, 0.7014, 0.4903], ["Er", 0.4504, 0.1985, 0.3101], ["O", 0.1548, 0.9249, 0.4324], ["O", 0.8967, 0.7132, 0.5589], ["Er", 0.5438, 0.4234, 0.4109], ["Er", 0.0925, 0.9177, 0.3512], ["O", 0.3818, 0.3536, 0.3538], ["Al", 0.9461, 0.3764, 0.5625], ["O", 0.9781, 0.0809, 0.8415], ["Al", 0.2945, 0.6657, 0.6818], ["O", 0.0066, 0.9272, 0.7622], ["O", 0.5532, 0.7035, 0.8166], ["Er", 0.4739, 0.8402, 0.5474], ["O", 0.5993, 0.248, 0.8412], ["O", 0.4218, 0.334, 0.5869], ["O", 0.1926, 0.601, 0.2917], ["Al", 0.3852, 0.1876, 0.7162], ["O", 0.3039, 0.7054, 0.4985], ["O", 0.3868, 0.9818, 0.4838], ["O", 0.3595, 0.1616, 0.7839], ["O", 0.0263, 0.6948, 0.2661], ["Al", 0.5135, 0.3461, 0.5315], ["Er", 0.3699, 0.8355, 0.3139], ["Er", 0.8212, 0.9741, 0.3253], ["O", 0.3188, 0.4963, 0.7829], ["O", 0.5244, 0.0687, 0.7388], ["O", 0.685, 0.7427, 0.3602], ["Al", 0.3962, 0.0586, 0.5435], ["O", 0.7542, 0.6164, 0.2529], ["O", 0.1264, 0.2132, 0.6357], ["O", 0.9054, 0.2308, 0.5911], ["O", 0.4811, 0.6543, 0.5568], ["O", 0.5261, 0.2527, 0.6763], ["O", 0.7028, 0.1601, 0.4592], ["Al", 0.8477, 0.919, 0.6268], ["O", 0.8312, 0.7918, 0.8327], ["Er", 0.7876, 0.0441, 0.4791], ["Al", 0.7849, 0.421, 0.3623], ["Er", 0.7798, 0.3492, 0.809], ["Er", 0.2458, 0.8059, 0.4409], ["O", 0.9845, 0.4973, 0.6104], ["O", 0.6476, 0.0654, 0.549], ["O", 0.6824, 0.8599, 0.269], ["O", 0.9499, 0.5477, 0.7757], ["Er", 0.3185, 0.498, 0.3326], ["Er", 0.6299, 0.6702, 0.5071], ["O", 0.1827, 0.7778, 0.353], ["O", 0.9578, 0.1966, 0.43], ["O", 0.3455, 0.6074, 0.8882], ["O", 0.3022, 0.7232, 0.6133], ["Er", 0.8395, 0.551, 0.4966], ["O", 0.7269, 0.9218, 0.7615], ["O", 0.8896, 0.6666, 0.6766], ["O", 0.2055, 0.7605, 0.8973], ["Al", 0.9688, 0.9343, 0.8322], ["O", 0.1876, 0.3057, 0.4958], ["O", 0.8716, 0.2363, 0.8089], ["O", 0.495, 0.5858, 0.4413], ["O", 0.7598, 0.3308, 0.7219], ["O", 0.7659, 0.2699, 0.3557], ["O", 0.1819, 0.3302, 0.8695], ["Er", 0.1936, 0.1754, 0.8329], ["Al", 0.1889, 0.8706, 0.8612], ["O", 0.8038, 0.9807, 0.5751], ["O", 0.4532, 0.7187, 0.7154], ["Al", 0.4407, 0.1563, 0.8424], ["Er", 0.5781, 0.9291, 0.7106], ["O", 0.8188, 0.7317, 0.4589], ["O", 0.1497, 0.3074, 0.3236], ["O", 0.7302, 0.676, 0.7468], ["Er", 0.0105, 0.8686, 0.497], ["O", 0.3329, 0.8335, 0.6973], ["Er", 0.0982, 0.0446, 0.6924], ["O", 0.7475, 0.4648, 0.4233], ["Al", 0.6162, 0.4934, 0.2771], ["Er", 0.9551, 0.4577, 0.6938], ["Er", 0.321, 0.1185, 0.4455], ["Er", 0.5464, 0.7872, 0.4075], ["Er", 0.5121, 0.659, 0.6379], ["O", 0.5925, 0.5246, 0.6569], ["O", 0.2058, 0.4951, 0.3993], ["O", 0.9538, 0.8834, 0.276], ["O", 0.5167, 0.5569, 0.2858], ["O", 0.3496, 0.9874, 0.8462], ["Al", 0.7354, 0.6483, 0.6799], ["Al", 0.2451, 0.4806, 0.8436], ["O", 0.3995, 0.9697, 0.5946], ["Er", 0.3199, 0.9417, 0.7599], ["Er", 0.9872, 0.3246, 0.3641], ["O", 0.1236, 0.1889, 0.7539], ["Al", 0.8245, 0.7645, 0.3907], ["O", 0.8985, 0.0482, 0.6737], ["Er", 0.9058, 0.11, 0.7624], ["O", 0.9058, 0.7131, 0.3503], ["Al", 0.1254, 0.6202, 0.7906], ["O", 0.5818, 0.8792, 0.6272], ["O", 0.8079, 0.3601, 0.5317], ["O", 0.0173, 0.0528, 0.502], ["O", 0.5378, 0.2138, 0.537], ["O", 0.9544, 0.4989, 0.3493], ["Al", 0.3367, 0.7539, 0.8757], ["O", 0.1112, 0.4943, 0.8346], ["Al", 0.6302, 0.1963, 0.6969], ["Al", 0.5938, 0.7179, 0.2994], ["O", 0.1281, 0.7911, 0.6172], ["O", 0.8893, 0.1718, 0.3017], ["O", 0.5132, 0.3453, 0.2449], ["Al", 0.8977, 0.7119, 0.2803], ["Al", 0.7102, 0.039, 0.6053], ["Er", 0.2183, 0.3749, 0.71], ["Al", 0.9728, 0.7603, 0.6196], ["O", 0.3202, 0.7244, 0.8052], ["Er", 0.2642, 0.5059, 0.4783], ["O", 0.2722, 0.0348, 0.6939], ["Er", 0.9865, 0.2992, 0.8758], ["O", 0.7303, 0.7668, 0.6435], ["O", 0.4772, 0.0381, 0.3072], ["O", 0.1724, 0.1564, 0.409], ["Al", 0.4206, 0.6626, 0.7807], ["O", 0.4547, 0.7131, 0.3264], ["Al", 0.2243, 0.2276, 0.3474], ["O", 0.9885, 0.9121, 0.6276], ["O", 0.42, 0.3116, 0.4759], ["Al", 0.0713, 0.6365, 0.3189], ["O", 0.0036, 0.3036, 0.6981], ["Er", 0.6037, 0.098, 0.3862], ["Al", 0.0792, 0.1779, 0.4558], ["Al", 0.4861, 0.3665, 0.6504], ["O", 0.483, 0.8621, 0.9001], ["O", 0.2639, 0.0775, 0.5355], ["Al", 0.9776, 0.2027, 0.6438], ["O", 0.3614, 0.2113, 0.8848], ["Er", 0.2135, 0.2134, 0.5604], ["O", 0.6227, 0.8482, 0.4875], ["O", 0.1566, 0.588, 0.723], ["O", 0.0843, 0.4602, 0.5239], ["O", 0.3571, 0.3077, 0.6946], ["O", 0.2415, 0.1051, 0.3169], ["Er", 0.9256, 0.7166, 0.7672], ["O", 0.486, 0.2001, 0.3938], ["O", 0.8786, 0.3973, 0.8879], ["O", 0.3096, 0.5325, 0.6589], ["Al", 0.6765, 0.2088, 0.5192], ["O", 0.134, 0.7806, 0.7979], ["O", 0.7031, 0.9804, 0.3907], ["H", 0.9879, 0.9216, 0.2423], ["H", 0.1732, 0.5776, 0.255], ["H", 0.818, 0.1834, 0.2951], ["H", 0.4518, 0.3445, 0.2208], ["H", 0.8252, 0.3923, 0.9166], ["H", 0.4047, 0.2721, 0.912], ["H", 0.4351, 0.6351, 0.8847], ["H", 0.5104, 0.9485, 0.8921]]}, "structure_after_r2scan": {"lattice_angstrom": [[12.271, 0.0, 0.0], [-6.135, 10.627, 0.0], [0.0, 0.0, 25.361]], "sites_fractional": [["Mo", 0.1592, 0.6131, 0.075], ["Te", 0.8444, 0.2937, 0.0125], ["Te", 0.844, 0.2974, 0.1394], ["Mo", 0.3442, 0.9806, 0.0745], ["Te", 0.0117, 0.6306, 0.9991], ["Te", 0.0082, 0.6296, 0.1483], ["Mo", 0.1595, 0.1134, 0.0732], ["Te", 0.8442, 0.7985, 0.0097], ["Te", 0.8442, 0.7974, 0.1382], ["Mo", 0.3444, 0.4834, 0.074], ["Te", 0.0092, 0.1319, 0.9999], ["Te", 0.0113, 0.1288, 0.1493], ["Mo", 0.5294, 0.7991, 0.0755], ["Te", 0.1749, 0.4635, 0.0007], ["Te", 0.1789, 0.4655, 0.1495], ["Mo", 0.5277, 0.2965, 0.0726], ["Te", 0.1786, 0.9633, 0.9996], ["Te", 0.1764, 0.9637, 0.148], ["Mo", 0.6614, 0.6141, 0.0738], ["Te", 0.3443, 0.2998, 0.0099], ["Te", 0.3433, 0.2976, 0.1356], ["Mo", 0.8442, 0.982, 0.0747], ["Te", 0.5124, 0.6337, 0.0004], ["Te", 0.5129, 0.6312, 0.1489], ["Mo", 0.6595, 0.1121, 0.0749], ["Te", 0.3442, 0.7957, 0.012], ["Te", 0.3439, 0.7976, 0.1396], ["Mo", 0.8447, 0.4803, 0.0733], ["Te", 0.5104, 0.1281, 0.9994], ["Te", 0.5105, 0.1323, 0.1484], ["Mo", 0.0273, 0.797, 0.0736], ["Te", 0.6783, 0.4643, 0.9988], ["Te", 0.6785, 0.4624, 0.1465], ["Mo", 0.0291, 0.2966, 0.076], ["Te", 0.6767, 0.9635, 0.0001], ["Te", 0.6785, 0.9655, 0.1501], ["Al", 0.7007, 0.7871, 0.7877], ["O", 0.6431, 0.5063, 0.5267], ["O", 0.4182, 0.869, 0.3978], ["Er", 0.1316, 0.6569, 0.5592], ["O", 0.1064, 0.9687, 0.8588], ["O", 0.6361, 0.4168, 0.3339], ["Al", 0.2864, 0.8676, 0.6339], ["O", 0.925, 0.9267, 0.3889], ["O", 0.6841, 0.1159, 0.6621], ["O", 0.0553, 0.7115, 0.4915], ["Er", 0.4288, 0.1974, 0.3153], ["O", 0.1517, 0.9325, 0.4336], ["O", 0.8981, 0.7257, 0.559], ["Er", 0.5352, 0.4293, 0.4121], ["Er", 0.0829, 0.9156, 0.3542], ["O", 0.3695, 0.3558, 0.3569], ["Al", 0.947, 0.3892, 0.563], ["O", 0.9735, 0.0901, 0.8363], ["Al", 0.2898, 0.6723, 0.6811], ["O", 0.0057, 0.9349, 0.7581], ["O", 0.5508, 0.7125, 0.8137], ["Er", 0.4675, 0.8433, 0.5484], ["O", 0.597, 0.2581, 0.8347], ["O", 0.4148, 0.3401, 0.587], ["O", 0.1843, 0.6001, 0.3009], ["Al", 0.3824, 0.1972, 0.7142], ["O", 0.2967, 0.7207, 0.5043], ["O", 0.3919, 0.999, 0.479], ["O", 0.3501, 0.1671, 0.7812], ["O", 0.0124, 0.6847, 0.2719], ["Al", 0.5118, 0.3561, 0.533], ["Er", 0.3537, 0.83, 0.3206], ["Er", 0.8062, 0.9647, 0.3324], ["O", 0.3133, 0.5036, 0.7801], ["O", 0.5166, 0.076, 0.7364], ["O", 0.6801, 0.7511, 0.3631], ["Al", 0.4029, 0.0692, 0.5411], ["O", 0.7424, 0.6112, 0.256], ["O", 0.1266, 0.2231, 0.636], ["O", 0.9037, 0.2424, 0.5907], ["O", 0.464, 0.6499, 0.5548], ["O", 0.5246, 0.2648, 0.6754], ["O", 0.6924, 0.1659, 0.4585], ["Al", 0.8457, 0.9289, 0.6241], ["O", 0.8294, 0.8014, 0.8282], ["Er", 0.7643, 0.0442, 0.4788], ["Al", 0.7671, 0.4135, 0.3672], ["Er", 0.7794, 0.3586, 0.8066], ["Er", 0.242, 0.815, 0.4445], ["O", 0.9799, 0.508, 0.6115], ["O", 0.6458, 0.0748, 0.5477], ["O", 0.6831, 0.8612, 0.2715], ["O", 0.9442, 0.5571, 0.7742], ["Er", 0.3122, 0.506, 0.3386], ["Er", 0.6317, 0.6783, 0.5111], ["O", 0.1688, 0.7751, 0.3589], ["O", 0.9423, 0.192, 0.4366], ["O", 0.3394, 0.6137, 0.8865], ["O", 0.2974, 0.729, 0.6137], ["Er", 0.8335, 0.5603, 0.4989], ["O", 0.7225, 0.9321, 0.7575], ["O", 0.8865, 0.6787, 0.6756], ["O", 0.205, 0.7738, 0.8953], ["Al", 0.9667, 0.9439, 0.8277], ["O", 0.1831, 0.3196, 0.5019], ["O", 0.8689, 0.2452, 0.8025], ["O", 0.5224, 0.5961, 0.4439], ["O", 0.759, 0.3376, 0.7206], ["O", 0.7433, 0.2601, 0.3585], ["O", 0.176, 0.3346, 0.8651], ["Er", 0.1887, 0.1823, 0.829], ["Al", 0.1876, 0.8821, 0.8579], ["O", 0.7989, 0.989, 0.5725], ["O", 0.4499, 0.7272, 0.7135], ["Al", 0.438, 0.1666, 0.8383], ["Er", 0.5689, 0.9363, 0.7088], ["O", 0.8143, 0.7349, 0.4628], ["O", 0.133, 0.3206, 0.3389], ["O", 0.7279, 0.6892, 0.7429], ["Er", 0.0055, 0.874, 0.4958], ["O", 0.3334, 0.8451, 0.6967], ["Er", 0.0962, 0.0562, 0.6906], ["O", 0.7347, 0.465, 0.4276], ["Al", 0.6039, 0.4901, 0.2809], ["Er", 0.953, 0.4638, 0.6937], ["Er", 0.311, 0.1272, 0.448], ["Er", 0.5299, 0.776, 0.4105], ["Er", 0.5052, 0.6668, 0.6365], ["O", 0.5849, 0.5365, 0.6555], ["O", 0.2723, 0.5529, 0.4118], ["O", 0.9428, 0.8778, 0.2814], ["O", 0.5086, 0.5573, 0.2925], ["O", 0.3484, 0.9972, 0.8421], ["Al", 0.7315, 0.6594, 0.6763], ["Al", 0.2395, 0.487, 0.8411], ["O", 0.3977, 0.9709, 0.5903], ["Er", 0.3129, 0.9531, 0.7566], ["Er", 0.9451, 0.3004, 0.3673], ["O", 0.1179, 0.1962, 0.7511], ["Al", 0.8152, 0.7629, 0.3945], ["O", 0.8962, 0.0589, 0.6711], ["Er", 0.9016, 0.1178, 0.758], ["O", 0.8954, 0.7097, 0.3547], ["Al", 0.1214, 0.6295, 0.7889], ["O", 0.5758, 0.8834, 0.6259], ["O", 0.8114, 0.3728, 0.5297], ["O", 0.0365, 0.0655, 0.5097], ["O", 0.541, 0.2264, 0.5383], ["O", 0.94, 0.4877, 0.3557], ["Al", 0.3338, 0.7628, 0.8738], ["O", 0.1041, 0.4987, 0.832], ["Al", 0.6267, 0.2049, 0.6959], ["Al", 0.5873, 0.7201, 0.3015], ["O", 0.1275, 0.8022, 0.6178], ["O", 0.8761, 0.1585, 0.3051], ["O", 0.5007, 0.3415, 0.2493], ["Al", 0.8856, 0.7063, 0.2843], ["Al", 0.7052, 0.045, 0.6044], ["Er", 0.215, 0.3811, 0.7081], ["Al", 0.973, 0.7732, 0.6196], ["O", 0.313, 0.7275, 0.8037], ["Er", 0.2757, 0.5247, 0.493], ["O", 0.2681, 0.0451, 0.6912], ["Er", 0.982, 0.3008, 0.8686], ["O", 0.7251, 0.7748, 0.638], ["O", 0.4462, 0.031, 0.3139], ["O", 0.1652, 0.1678, 0.4168], ["Al", 0.4169, 0.6698, 0.7787], ["O", 0.4507, 0.7205, 0.3267], ["Al", 0.2091, 0.2345, 0.3549], ["O", 0.987, 0.9236, 0.628], ["O", 0.4201, 0.322, 0.4769], ["Al", 0.0566, 0.6304, 0.3264], ["O", 0.0042, 0.3147, 0.6965], ["Er", 0.5739, 0.0882, 0.3913], ["Al", 0.0727, 0.1886, 0.4636], ["Al", 0.4815, 0.3773, 0.6496], ["O", 0.4837, 0.871, 0.8948], ["O", 0.2723, 0.0896, 0.5355], ["Al", 0.9781, 0.2139, 0.642], ["O", 0.3576, 0.2229, 0.879], ["Er", 0.2084, 0.214, 0.5611], ["O", 0.6087, 0.8471, 0.4894], ["O", 0.1506, 0.5969, 0.7213], ["O", 0.0883, 0.4771, 0.5271], ["O", 0.3541, 0.3182, 0.6946], ["O", 0.2232, 0.1082, 0.3246], ["Er", 0.9199, 0.7259, 0.7635], ["O", 0.4735, 0.2017, 0.396], ["O", 0.869, 0.3862, 0.8866], ["O", 0.3069, 0.5398, 0.6583], ["Al", 0.6779, 0.2223, 0.5189], ["O", 0.1308, 0.7902, 0.7948], ["O", 0.6854, 0.9762, 0.3945], ["H", 0.957, 0.9132, 0.2464], ["H", 0.1658, 0.576, 0.2643], ["H", 0.8103, 0.1643, 0.2867], ["H", 0.4422, 0.3377, 0.2228], ["H", 0.8202, 0.3826, 0.9167], ["H", 0.3812, 0.2652, 0.9126], ["H", 0.429, 0.6406, 0.8847], ["H", 0.5088, 0.9576, 0.8883]]}, "definitions": "The barrier for holes is the channel's valence edge less the insulator's, and that for electrons is the insulator's conduction edge less the channel's. By our own rule, the glass's valence edge passes over one filled level for every 20 anions, which in oxides usually puts it 0.2 to 0.7 eV under the highest, and with nitrogen can put it further. Its conduction edge passes over up to as many empty levels that are spread over fewer than ten atoms.", "run_times": ["r²SCAN and HSE06 on the channel in our DFT code, 2 runs (3 to 12 atoms): 17 to 235 s each on 16 vCPUs (AMD EPYC, Intel Xeon).", "melt, quench and vibrations of the glass with PET-MAD, 6 runs (110 atoms): 2,322 to 3,211 s each on 4 vCPUs (AMD EPYC).", "r²SCAN relaxation of the glass in our DFT code, 6 runs (110 atoms): 105 to 1,560 s each on 16 vCPUs (AMD EPYC, Intel Xeon).", "levels of the glass in our DFT code, once with HSE06 and twice with dielectric-dependent PBE0, 6 runs (110 atoms): 203 to 401 s each on 16 vCPUs (AMD EPYC, Intel Xeon).", "melt and quench of the film with PET-MAD, 16 runs (162 atoms): 2,057 to 3,717 s each on 4 vCPUs (AMD EPYC).", "relaxation of the sheet on the film with PET-MAD and D3, 16 runs (198 atoms): 492 to 860 s each on 4 vCPUs (AMD EPYC, Intel Xeon).", "r²SCAN+rVV10 relaxation of the stack in our DFT code, 15 runs (198 atoms): 114 to 372 s each on 16 vCPUs (AMD EPYC, Intel Xeon).", "r²SCAN+rVV10 relaxation of the stack in our DFT code, with no result as it stopped with an error, 2 runs: 229 to 234 s each on 16 vCPUs (AMD EPYC)."]}